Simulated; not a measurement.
{"formula": "Fe2HfSb", "space_group": "P6_3/mmc", "property": "Bader charges", "method": {"name": "r²SCAN, with Bader's analysis of the density", "program": "our DFT code", "known_error": "In our tests on over 100 crystals, our DFT code's and VASP's mean charges of an element differed by 0.01 e in the median, and by about 0.3 e at most, in perchlorates, where our DFT code's match a calculation with all the electrons."}, "notes": ["A Bader charge is not an oxidation state: in a salt it's usually smaller, and in an alloy it also counts how the atoms share the space.", "Our own script averages the atoms' charges, and gives any maximum of the density on a bond between two like atoms of a non-metal or metalloid to those atoms.", "Electrons between the atoms, as in an electride, count as an atom's unless the density has a maximum there.", "The values leave out spin–orbit coupling.", "The remaining notes are on the crystal's structure and ground state.", "r²SCAN puts the magnetic metals Cr, Fe and Co too low in energy beside many of their compounds, so one that has been made can seem unstable, most of all where that element is among its competing phases.", "r²SCAN can give a metal moments that are too large, or that the real one lacks, and can choose the wrong order."], "structure": {"cell": {"a": 4.3, "c": 8.152}, "sites": [["Fe", "4f", "1/3", "2/3", 0.6035], ["Hf", "2c", "1/3", "2/3", 0.25], ["Sb", "2a", 0, 0, 0]], "relaxed_in": "r²SCAN", "starting_structure": "a calculated one from the Alexandria database"}, "values": {"mean_charges_e": {"Fe": -0.46, "Hf": 1.48, "Sb": -0.57}, "mean_basin_volumes_Å3": {"Fe": 14.3, "Hf": 14.2, "Sb": 22.4}}, "ground_state": {"method": "r²SCAN", "program": "our DFT code", "energy_above_hull_meV_per_atom": 193, "magnetic_order": "antiferromagnetic"}, "run_times": {"this_property": ["Our DFT code, r²SCAN single point with Bader charges (16 atoms, 360 k-points, spin-polarised): 60 s on 16 vCPUs (Intel Xeon)."]}}